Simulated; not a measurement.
{"material": "amorphous Zr₇₈La₂₂ oxide", "nominal_atomic_percent": {"La": 7.61, "O": 65.4, "Zr": 26.99}, "how_its_cells_were_made": "The learned potential PET-MAD-S 1.6 cooled 6 melts of about 103 atoms (starting temperature 3600 to 4400 K) at 80 to 97 K/ps, with its pressure corrected to DFT's, to 45% of their starting temperature, and then to 300 K in a few ps. VASP, in r²SCAN+rVV10 without spin, then relaxed each glass's atoms and volume at 0 K. Springs kept the hot anions from pairing. So fast a quench leaves more disorder than a real glass has, and the composition may really crystallise or unmix.", "cell": "Number 3 of 6. One cell's values scatter about the glass's.", "atoms_in_the_cell": {"La": 8, "O": 68, "Zr": 28}, "structure": {"method": "A learned potential's quench, last relaxed in r²SCAN+rVV10 by our DFT code.", "cubic_cell_side_angstrom": 11.159, "positions_angstrom": {"La": [[2.79, 5.18, 10.16], [8.12, 5.05, 6.37], [9.6, 7.48, 3.21], [9.13, 8.12, 8.13], [1.96, 8.38, 7.95], [5.47, 10.23, 2.4], [3.57, 0.75, 10.15], [6.02, 2.65, 4.26]], "O": [[5.03, 7.07, 10.48], [4.75, 2.11, 6.18], [4.77, 4.21, 10.94], [7.1, 3.31, 7.87], [9.78, 3.41, 11.13], [10.24, 5.54, 4.22], [2.64, 1.24, 7.94], [10.99, 8.57, 6.66], [6.08, 9.55, 0.28], [9.14, 4.85, 9.06], [7.18, 8.93, 6.85], [3.74, 9.47, 9.39], [0.18, 5.81, 10.23], [8.7, 4.85, 1.98], [5.2, 10.66, 6.73], [1.19, 3.51, 7.27], [3.21, 10.37, 0.99], [8.73, 11.15, 0.44], [7.42, 7.51, 1.92], [7.26, 1.14, 5.91], [7.03, 8.7, 9.34], [5.68, 11.13, 9.18], [1.92, 8.18, 1.67], [8.34, 2.36, 2.32], [6.14, 8.84, 4.15], [1.5, 6.09, 7.82], [4.36, 6.71, 4.4], [11.08, 0.58, 6.72], [2.1, 0.17, 3.6], [10.34, 1.42, 9.78], [8.96, 7.39, 10.53], [6.4, 5.95, 7.84], [4.54, 7.9, 2.04], [10.37, 5.75, 6.8], [5.97, 4.79, 5.33], [0.49, 3.59, 4.67], [8.58, 3.21, 4.92], [3.01, 4.78, 5.84], [7.24, 5.4, 10.96], [9.18, 10.09, 9.2], [7.73, 10.83, 3.28], [11.11, 9.52, 3.56], [2.15, 9.99, 6.07], [2.57, 2.49, 0.62], [9.9, 2.77, 7.52], [0.2, 8.83, 9.57], [2.31, 1.88, 5.54], [2.89, 5.37, 1.6], [4.22, 7.79, 7.16], [5.62, 2.28, 1.78], [7.81, 6.73, 4.6], [4.11, 4.84, 8.18], [9.13, 10.51, 5.58], [5.82, 4.8, 2.45], [2.33, 7.42, 10.37], [3.39, 2.99, 3.41], [7.9, 0.98, 8.65], [5.03, 0.32, 4.26], [7.08, 2.88, 10.47], [0.31, 3.14, 2.14], [10.32, 1.36, 4.02], [4.73, 2.53, 8.78], [10.64, 6.49, 1.41], [10.87, 9.32, 0.94], [1.51, 6.79, 4.35], [1.09, 3.35, 9.7], [0.12, 0.57, 1.32], [1.27, 0.41, 9.99]], "Zr": [[9.89, 3.77, 3.37], [0.46, 2.38, 0.25], [0.66, 1.68, 8.21], [8.77, 2.73, 9.33], [7.02, 10.22, 5.32], [0.89, 5.36, 5.58], [4.66, 5.92, 6.4], [3.26, 3.13, 7.13], [6.1, 1.42, 7.72], [2.94, 6.82, 2.94], [6.92, 7.5, 11.11], [1.6, 2.22, 3.69], [7.44, 10.63, 10.09], [3.8, 8.5, 0.1], [10.64, 10.58, 10.49], [4.01, 3.58, 1.61], [11.14, 4.82, 8.42], [7.09, 3.7, 1.18], [9.43, 5.47, 0.06], [5.97, 4.42, 9.23], [0.12, 10.07, 5.51], [1.33, 10.17, 2.12], [0.47, 7.63, 0.08], [9.19, 0.59, 2.39], [3.5, 0.28, 5.59], [5.43, 9.1, 8.06], [9.32, 1.47, 5.89], [6.22, 6.77, 3.47]]}}, "density": {"method": "The volume that VASP's r²SCAN+rVV10 gave after the learned potential's quench.", "known_error": "It was 4% from the measured density (root mean square) in 45 oxide glasses and dense films.", "g_per_cm3": 5.68}, "thermal_conductivity": {"method": "Calculated by the harmonic theory of Allen and Feldman, in r²SCAN+rVV10 without spin, by our plane-wave PAW DFT code. That relaxed the cell's atoms again at its volume, to 0.003 eV/Å, and found its force constants by perturbation theory, at 500 eV and Γ. They were interpolated to 4×4×4 wavevectors, with the long-ranged forces of the Born charges. A mode's diffusivity sums its couplings to the others by the heat flux, and we gave that sum's delta function a Gaussian's standard deviation of 1 meV, which is four spacings of the lower half of the modes. The modes have Bose–Einstein statistics, and the structure is frozen at every temperature. Anharmonicity, the long free paths of sound waves, any electrons' heat and a film's interfaces are left out.", "known_error": "It usually reads low, and it failed its check on films. For about 55 bulk oxide glasses at room temperature, it gave a median 0.8 of the measured value, and 0.65 to 1.1 for eight in ten. About a quarter of those were measured as diffusivities, which we multiplied by our own heat capacities. For 19 oxide and nitride films the median was 0.8 too, but that range was 0.5 to 1.6, and it predicted the changes between one laboratory's films no better than assuming none. In–Zn and In–Ga–Zn oxides read 0.45 to 0.75, and no oxide of Hf or Zr could be checked. Other temperatures are nearly unchecked, and the cold values can be much lower still, as Si₃N₄'s was at 100 K.", "cautions": ["Some of these results are doubtful; see the notes after them."], "at_300_k_w_per_m_k": 0.93, "along_x_y_and_z_at_300_k_w_per_m_k": [1.01, 0.843, 0.94], "by_temperature_w_per_m_k": {"100 K": 0.462, "150 K": 0.644, "200 K": 0.775, "250 K": 0.866, "300 K": 0.93, "400 K": 1.01, "500 K": 1.05, "600 K": 1.07}, "notes_on_the_results": {"cautions": ["In this cell, some interpolated modes away from Γ are imaginary, and are left out."]}}, "dielectric_response": {"method": "Perturbation theory in r²SCAN+rVV10 by our DFT code, on a shifted 2×2×2 mesh, with the ions' part from the harmonic modes at Γ. One soft mode can dominate that part in a cell.", "known_error": "These weren't themselves checked against measurements. In 356 oxide cells both constants were a median 2% above those of a method in VASP, whose static constant erred by about 25% against measured oxides. That one was 1.6 to 1.8 times too high for five of nine films with much La or Zr, and only 0.4 to 0.6 of the four highest measured constants, those of Nb₂O₅, SrTa₂O₆, LaLuO₃ and a bismuth borate.", "electronic_dielectric_constant": 4.58, "static_dielectric_constant": 27.9, "mean_born_charges_e": {"La": 4.33, "O": -2.58, "Zr": 5.02}}, "run_times": ["r²SCAN+rVV10 relaxation, perturbation theory with a field and Allen–Feldman sums in our DFT code (104 atoms): 796 s on 16 vCPUs (AMD EPYC)."]}